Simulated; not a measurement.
{"formula": "MoTe2", "space_group": "P6_3/mmc", "property": "shifts of the vibrations at Γ with pressure", "method": {"name": "harmonic modes at Γ, from force constants by displacements in r²SCAN+rVV10, in cells with 2% less and more volume, with the shape and atoms relaxed", "program": "The DFT code, with our own scripts for the modes and their slopes", "known_error": "In our tests on 14 insulators without moments, half of 62 measured slopes, all under 10 cm⁻¹ per GPa, were met within 0.4, and nine in ten within 1.1."}, "notes": ["A Grüneisen parameter is −d ln ν/d ln V, and a slope is that times the frequency over the bulk modulus, both at zero pressure and 0 K.", "Under 50 cm⁻¹ neither a Grüneisen parameter nor a slope counts as a value, since a small error in the forces can change them much.", "In our tests, two codes' Grüneisen parameters differed by up to 0.15 for lines above 170 cm⁻¹, and mostly by up to 0.4 for those from 90 to 150, and none under 90 was compared. For a line near 90 cm⁻¹ that pressure softens fast, they were −5.9 and −4.4.", "Polar modes are taken at their transverse frequencies.", "The values leave out spin–orbit coupling.", "The remaining notes are on the crystal's structure and ground state.", "Without spin–orbit coupling, a narrow gap in r²SCAN+rVV10 of a compound of Sb, Te, Hg or Tl can be too wide as well as too narrow."], "values": {"highest_mode_slope_cm-1_per_GPa": 2.2, "highest_mode_gruneisen_parameter": 0.25, "least_gruneisen_parameter_of_modes_from_50_cm-1": 0.16, "modes": [{"frequency_cm-1": 24, "symmetry": "E2g", "allowed_in": "Raman", "gruneisen_parameter": null, "slope_cm-1_per_GPa": null, "kinetic_energy_and_motion": "Te 73%, Mo 27%"}, {"frequency_cm-1": 36, "symmetry": "B1g", "allowed_in": "neither Raman nor infrared", "gruneisen_parameter": null, "slope_cm-1_per_GPa": null, "kinetic_energy_and_motion": "Te 72%, Mo 28%"}, {"frequency_cm-1": 118, "symmetry": "E2u", "allowed_in": "neither Raman nor infrared", "gruneisen_parameter": 0.2, "slope_cm-1_per_GPa": 0.8, "kinetic_energy_and_motion": "Te 100%"}, {"frequency_cm-1": 120, "symmetry": "E1g", "allowed_in": "Raman", "gruneisen_parameter": 0.4, "slope_cm-1_per_GPa": 1.4, "kinetic_energy_and_motion": "Te 100%"}, {"frequency_cm-1": 174, "symmetry": "B2u", "allowed_in": "neither Raman nor infrared", "gruneisen_parameter": 0.18, "slope_cm-1_per_GPa": 0.9, "kinetic_energy_and_motion": "Te 100%"}, {"frequency_cm-1": 178, "symmetry": "A1g", "allowed_in": "Raman", "gruneisen_parameter": 0.51, "slope_cm-1_per_GPa": 2.7, "kinetic_energy_and_motion": "Te 100%"}, {"frequency_cm-1": 238, "symmetry": "E2g", "allowed_in": "Raman", "gruneisen_parameter": 0.24, "slope_cm-1_per_GPa": 1.7, "kinetic_energy_and_motion": "Mo 73%, Te 27%; stretches Mo–Te"}, {"frequency_cm-1": 238, "symmetry": "E1u", "allowed_in": "infrared", "gruneisen_parameter": 0.25, "slope_cm-1_per_GPa": 1.8, "kinetic_energy_and_motion": "Mo 73%, Te 27%; stretches Mo–Te"}, {"frequency_cm-1": 289, "symmetry": "A2u", "allowed_in": "infrared", "gruneisen_parameter": 0.16, "slope_cm-1_per_GPa": 1.4, "kinetic_energy_and_motion": "Mo 73%, Te 27%; stretches Mo–Te"}, {"frequency_cm-1": 293, "symmetry": "B1g", "allowed_in": "neither Raman nor infrared", "gruneisen_parameter": 0.25, "slope_cm-1_per_GPa": 2.2, "kinetic_energy_and_motion": "Mo 72%, Te 28%; stretches Mo–Te"}], "bulk_modulus_GPa": 34, "percent_change_of_axes_for_1_percent_of_volume": {"a": 0.16, "c": 0.68}}, "measured": ["The measured highest Raman-active phonon that isn't an LO mode is about 290 cm⁻¹, at room temperature, by Raman scattering, on thick flakes (Froehlicher et al., arXiv:1509.02823, 2015).", "A measured frequency includes anharmonicity, which a harmonic one leaves out, and a mode that the measurement doesn't see can lie higher.", "Measured: bulk modulus 39.4 GPa (by x-ray diffraction under pressure, on a powder).", "Measured: bulk modulus 39.41 GPa (powder, synchrotron X-ray diffraction in a diamond anvil cell)."], "structure": {"cell": {"a": 3.542, "c": 14.18}, "sites": [["Mo", "2c", "1/3", "2/3", 0.25], ["Te", "4f", "1/3", "2/3", 0.6234]], "relaxed_in": "r²SCAN+rVV10", "starting_structure": "a measured one from the Crystallography Open Database"}, "ground_state": {"method": "r²SCAN+rVV10", "program": "dft", "energy_above_hull_meV_per_atom": 0, "magnetic_order": "none"}, "notes_on_the_results": {"notes": ["A separate calculation of its harmonic spectrum, by frozen waves, found no imaginary mode at its own wavevectors."]}, "run_times": {"this_property": ["r²SCAN+rVV10 relaxation in a fixed cell, 7 runs (6 atoms, 363 k-points): from 8 s (1 step) to 28 s (4 steps) on 4 vCPUs (AMD EPYC), summing to 1.9 min.", "r²SCAN+rVV10 finite-difference Γ-point phonons with their ground state, 4 runs (6 atoms): from 29 s (243 k-points) to 88 s (784 k-points) on 16 vCPUs (AMD EPYC), summing to 3.8 min.", "Together these used 69 vCPU-minutes."]}}